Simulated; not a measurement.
{"step": "IrO(Cp)* → Ir(Cp)* + O*", "abbreviations": {"Cp": "cyclopentadienyl, C5H5"}, "face": "Ir(111)", "about": "Part of a network of reactions for the thermal atomic layer deposition of Ir on itself. The slab was cut from the crystal at rev-vdW-DF2's lattice (a = 3.859 Å), and is 11.1 Å thick, with its lowest 67% of atoms held. In rev-vdW-DF2's tests of this slab with Cl, CO and an adatom, a finer k-mesh than the energies' moved an energy of adsorption by up to 0.02 eV (1.0%), a wider cell (where the site was the same) by 0.05 eV (2.3%), and more held layers by 0.06 eV (2.9%), where the percentages are of those energies' mean size.", "method": "Plane-wave PAW DFT in our DFT code. rev-vdW-DF2 made the structures and vibrations, from starts that learned potentials proposed, and r²SCAN+rVV10, optB88-vdW and RPBE are single points on those structures. optB88-vdW is close kin to rev-vdW-DF2, so their agreement shows little, and RPBE has no dispersion, so it binds large fragments too weakly. A star marks what is adsorbed. Each fragment is alone in its cell on a clean face, where a film that grows is crowded and rough. Energies are electronic, with no zero-point energy unless they say so. The slab is Ir96, with its lowest 64 atoms held, in a cell of 1.03 nm² by 30 Å, with a dipole correction. Its k-mesh is 2×2 shifted for structures and 3×3 shifted for energies, which are extrapolated from a Gaussian smearing of 0.2 eV. Each energy had a search for lower electronic states. rev-vdW-DF2's also tested for a magnet, and the other methods have spin only where it found one. Wavenumbers are with the slab held still, so by the reduced mass the stretch of a bond to one of its atoms is too low, by up to about half where that atom is much the lighter. Reactants and products are each at their lowest found, and apart, from runs that aren't among those timed here. Atoms count as bonded within 1.22 times the sum of their covalent radii plus 0.1 Å, and hollows of different stacking aren't told apart.", "search": "The learned potential PET-MAD began 18 scans and 40 guesses with the bonds half made, and refined the lowest, which it also tried at 24 other places. Another learned potential climbed from 32 copies of the lowest tops. A second search began from a low pose of IrO(Cp)* that DFT had relaxed, and DFT also tried pulling that apart. DFT tried 3 of the lowest paths, and a lower one may exist. Moves between sites and conformers are taken to be faster than the step. One calculator jumped between all these structures, which is the likely cause of any warning on its trajectory's energy.", "known_errors": ["Against 15 barriers of small molecules on Ru, Rh, Ir and NiAl, derived from measurements (three are those of functionals that match molecular beams, one of them RPBE), the mean absolute error was 0.41 eV (46% of the mean size) in rev-vdW-DF2, 0.50 (55%) in r²SCAN+rVV10, 0.35 (39%) in optB88-vdW and 0.16 (18%) in RPBE. On average rev-vdW-DF2 put the 7 from the gas 0.56 eV (77%) too low, the 5 splittings on the surface 0.29 eV (31%) too low and the 3 recombinations 0.28 eV (22%) too high. In rev-vdW-DF2, 29 differences between them of over 0.2 eV (0.87 on average) were 58% off, and 86% had the right sign. So rev-vdW-DF2 missed our pass mark (0.2 eV and 25%, with differences under 50% off and 85% right in sign). RPBE met it. Trends between faces are barely tested. No measured case had a halogen, a precursor or a large ligand, or was on Mo or a silicide.", "In all 26 whole reactions that were checked against tabulated enthalpies (of metal halides, carbonyls and RuO₄), all four methods put the way from the gaseous precursor to the film too far uphill, by a mean 1.6 to 1.9 eV a molecule (47% to 57% of the mean size). Their spread doesn't show this error, and how it's shared among the steps is unknown.", "A random 162 steps were searched again on PET-MAD alone, about three times as hard and from another seed. In rev-vdW-DF2 its top was over 0.1 eV lower (about 14% of a typical barrier) in 24, and that much higher in 11. Only 10 of the lower ones were converged saddles that lead to the products, and those were at most 0.5 eV lower.", "As a test of the program alone, VASP made r²SCAN+rVV10 single points on the same structures for 1099 steps of smaller fragments without spin. Its barriers differed from our DFT code's by a mean 0.004 eV (0.6% of their mean size), and by at most 0.03."], "outcome": "The top is a saddle that was converged on DFT's forces, with a negative curvature along its mode. DFT relaxations from its two sides gave the structures before and after it. Those could stop at 0.05 eV/Å, so either may be a shelf and no true minimum.", "top_above_the_reactants_eV": {"rev-vdW-DF2": 0.6, "r²SCAN+rVV10": 0.61, "optB88-vdW": 0.51, "RPBE": 0.16, "range": "0.45 eV, 96% of their mean size (0.10 eV without RPBE)"}, "reaction_energy_eV": {"rev-vdW-DF2": -0.18, "r²SCAN+rVV10": -0.24, "optB88-vdW": -0.25, "RPBE": -0.63, "range": "0.45 eV, 138% of their mean size (0.07 eV without RPBE)", "signs": "agree"}, "rates": {"about": "By transition-state theory, at kT/h over the highest in free energy of the top and the two sides, with no tunnelling, diffusion or count of equivalent paths. Where two fragments meet, a constant is per site, and is to be multiplied by both coverages. The adsorbate's atoms vibrate harmonically on a rigid slab, with imaginary modes and those under 50 cm⁻¹ raised to that, which understates the entropy of what is loosely bound.", "°C": [200, 300, 400], "forward": {"rev-vdW-DF2_zero_point_change_to_the_top_eV": 0.01, "rev-vdW-DF2_prefactor_over_the_top_at_300_°C_per_s": "9.4e+13", "log10_rate_constant_per_s": {"rev-vdW-DF2": [7.4, 8.6, 9.5], "r²SCAN+rVV10": [7.3, 8.5, 9.4], "optB88-vdW": [8.4, 9.4, 10.2], "RPBE": [12.1, 12.5, 12.8], "range": [4.8, 4.0, 3.4], "range_without_RPBE": [1.1, 0.9, 0.8]}}, "backward": {"rev-vdW-DF2_zero_point_change_to_the_top_eV": -0.02, "rev-vdW-DF2_prefactor_over_the_top_at_300_°C_per_s": "4.1e+12", "log10_rate_constant_per_s": {"rev-vdW-DF2": [4.5, 5.9, 6.9], "r²SCAN+rVV10": [3.7, 5.3, 6.4], "optB88-vdW": [4.6, 6.1, 7.1], "RPBE": [4.3, 5.8, 6.8], "range": [0.9, 0.8, 0.7], "range_without_RPBE": [0.9, 0.8, 0.7]}}}, "in_rev-vdW-DF2": {"apart": {"IrO(Cp)*": "Ir to 3 Ir; C to 1 Ir (×4)", "Ir(Cp)*": "Ir to 3 Ir", "O*": "O to 3 Ir"}, "along_the_path": {"before": {"eV_against_the_top_on_the_structures_mesh": -0.25, "parting_Ir1–O12_Å": 2.05, "bonded": "Ir to 3 Ir; O to 2 Ir"}, "top": {"eV_against_the_top_on_the_structures_mesh": 0.0, "parting_Ir1–O12_Å": 2.45, "bonded": "Ir to 3 Ir; O to 2 Ir"}, "after": {"eV_against_the_top_on_the_structures_mesh": -0.77, "parting_Ir1–O12_Å": 4.24, "bonded": "Ir to 3 Ir; O to 3 Ir"}}, "at_the_top": {"bonds_to_the_slab_Å": {"Ir1–Ir(s)": [2.54, 2.62, 2.7], "O12–Ir(s)": [2.04, 2.04]}, "own_bonds_Å": {"Ir1–C2": 2.22, "Ir1–C4": 2.19, "C2–C4": 1.44, "Ir1–C6": 2.15, "C4–C6": 1.44, "Ir1–C8": 2.19, "C6–C8": 1.45, "Ir1–C10": 2.26, "C2–C10": 1.43, "C8–C10": 1.43}, "bader_charge_e": -0.3, "bader_charges_e": {"Ir1": 0.4, "C2": -0.08, "C4": -0.08, "C6": -0.08, "C8": -0.07, "C10": -0.07, "O12": -0.78}, "work_function_eV": {"clean": 5.75, "with_it": 4.35}, "d_band_centre_of_the_bonded_atoms_when_clean_eV": -2.13, "largest_move_of_a_slab_atom_Å": 0.11, "wavenumbers_cm-1": "262i 37 50 54 89 91 132 305 334 337 365 478 540 553 796 800 802 815 849 882 892 975 992 1036 1042 1092 1239 1320 1329 1384 1399 3135 3139 3146 3155 3161", "structure_Å": "Ir1 0.00 0.00 2.13; C2 0.32 -0.51 4.28; H3 0.96 -1.34 4.57; C4 0.76 0.83 4.01; H5 1.77 1.21 4.12; C6 -0.38 1.58 3.55; H7 -0.40 2.62 3.25; C8 -1.52 0.68 3.55; H9 -2.53 0.93 3.23; C10 -1.09 -0.60 4.02; H11 -1.70 -1.50 4.10; O12 1.21 -2.03 1.49; Ir(s) -0.21 -1.61 0.08; Ir(s) -1.53 0.77 0.05; Ir(s) 1.23 0.82 0.06; Ir(s) 2.61 -1.59 0.06"}}, "notes_on_the_results": {"doubts": ["IrO(Cp)* has a ring that lies on the slab, and holds its Ir by only one carbon, so it's well on the way to splitting."]}, "run_times": ["a search for a fragment's poses with the learned potential PET-MAD (108 atoms): 769 s on 16 vCPUs (Intel Xeon).", "a search for a step's saddles with the learned potential PET-MAD, 2 runs (108 atoms): 1,040 to 1,455 s each on 16 vCPUs (AMD EPYC).", "rev-vdW-DF2 search for a saddle and its ends in our DFT code, with the learned potential PET-MAD choosing the steps, 3 runs (108 atoms): 978 to 18,342 s each on 16 vCPUs (AMD EPYC, Intel Xeon).", "rev-vdW-DF2 relaxation of a slab in our DFT code (96 atoms): 58 s on 16 vCPUs (AMD EPYC).", "rev-vdW-DF2 single point on a slab in our DFT code, with a search for lower electronic states, 3 runs (96 to 108 atoms): 37 to 796 s each on 16 vCPUs (AMD EPYC).", "r²SCAN+rVV10 single point on a slab in our DFT code, with a search for lower electronic states, 2 runs (96 to 108 atoms): 276 to 480 s each on 16 vCPUs (AMD EPYC).", "optB88-vdW single point on a slab in our DFT code, with a search for lower electronic states, 2 runs (96 to 108 atoms): 70 to 114 s each on 16 vCPUs (AMD EPYC).", "RPBE single point on a slab in our DFT code, with a search for lower electronic states, 2 runs (96 to 108 atoms): 52 to 104 s each on 16 vCPUs (AMD EPYC).", "searches for saddles and their ends with a learned potential, and not DFT (108 atoms): 11 s on one shared H100.", "rev-vdW-DF2 force constants of an adsorbate by finite differences in our DFT code, 2 runs (108 atoms): 1,427 to 1,495 s each on 16 vCPUs (AMD EPYC)."]}